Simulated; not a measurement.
{"film": "amorphous In–Ga–Zn oxide (In:Ga:Zn = 3:1:2)", "defect": "an oxygen vacancy", "method": "Plane-wave PAW DFT in VASP 6.6.1, with the potentials In_d, Ga_d_GW, Zn, O and H, at 450 eV, in a periodic amorphous cell of about 72 metal atoms, made self-consistent at the one k-point (¼, ¼, ¼). Each run begins with a rough one in PBEsol, which in a charged cell gives a BRMIX warning, as it starts from neutral atoms. Every run is a single point at a structure that r²SCAN relaxed in our DFT code, in a cell that a learned potential had quenched. A defect's structure is a minimum from a search about one site. It needn't be the lowest there, nor its charge the stable one. The cell has one defect for about 100 O, and a uniform background cancels any charge. Its O are matched to the perfect film's by the least movement, which also names any vacant site, and a distance from the defect is from the nearest of that site and its H. r²SCAN and LAK are meta-GGAs, and HSE06 is a screened hybrid. A shift is a core electron's binding energy, as XPS sees it, less its element's mean in the perfect cell. An initial-state shift has no hole, and is that of the depth of r²SCAN's 1s level, for the metals too. A shift with the hole comes from the cost in total energy of taking an electron from one atom's O 1s, In 3d, Ga 2p or Zn 2p shell and out of the cell, while the valence electrons relax, without spin, and the atoms and the other core electrons are held. That cost less the 1s level's depth is set against its mean over eight O, or two atoms of that metal, drawn at random from the perfect cell, and the difference is added to the initial-state shift. A defect's cell is aligned with the perfect one on the levels of the half of the atoms that lie furthest from the defect. The atoms described are any hydroxyl's O, the nearest metal to any H on metal and, where electrons are trapped, the nearby metal or pair of metals whose spheres gain most s electrons in r²SCAN. Beside an H, those must also match the metals that hold the electrons in our DFT code. If that leaves no O or no metal, the most changed one is added, which is that within 4 Å whose 1s level the defect moves most, up or down. In, Ga and Zn count as bonded to O within 2.65, 2.35 and 2.5 Å, and to H within 2.45, 2.2 and 2.25, and H to O within 1.3.", "film's_making": "The film is modelled by 7 cubic, periodic and stoichiometric cells of 168 atoms, with no surface and no hydrogen of their own. A learned potential cooled each from a melt, at 10 K/ps from 1,900 to 700 K, at no pressure. 1 more of this film's cells was dropped for beginning to crystallise. r²SCAN relaxed the cells to zero pressure, though a cube keeps a shear stress of about 1 GPa, and aged them: it put a vacancy (neutral, and +2) or a proton at each O, or a hydride beside each metal atom, relaxed, undid that and relaxed again, and kept any form that was over 0.04 eV lower with no O–O or metal–metal bond. A wider search can still find lower ones. A sputtered or ALD film isn't made so, and its structure may differ.", "known_errors": "An initial-state shift can have the wrong sign beside a defect: in our first 450 or so defects, r²SCAN's hole added 0.4 to 1.0 eV at a hydroxyl, and took 0.3 to 1.0 eV from a metal with trapped electrons, 0.2 ± 0.1 from a hydride's metal and 0.1 ± 0.2 from an O beside a vacancy. Beside a charged defect that was alone, with no free carriers, the shifts would be roughly 0.2 eV higher for each positive charge and lower for each negative one, which can be 100% of them, and that isn't added. The few drawn atoms leave the zero of the shifts with a hole unsure by about 0.04 eV, or 8% of a shift of 0.5 eV. In five defects' cells, a cutoff of 600 eV or four k-points moved r²SCAN's shifts by at most 0.01 eV, or 2% of their mean size. Between gases, such shifts were within about 5% of those of PySCF with all electrons, though each metal had only two or three gases. No larger cell was tried, and no second code has repeated a film.", "lab_check": "Against hydroxyls' measured O 1s shifts in eight crystalline hydroxides and oxyhydroxides, r²SCAN's were 14% (0.16 eV) off on average, mostly too small, which passes our bar of 25%. LAK's and HSE06's were 12% off. In amorphous InGaZnO₄, ZnGa₂O₄ and ZnAl₂O₄, seven separations of O 1s from a metal's line, less the same in that metal's own oxide, were 92% (0.23 eV) off in r²SCAN, which misses that bar, though the sources themselves scatter by 0.1 to 0.3 eV. The shifts of metal–metal bonds in GaSe and InSe had the right sign and were 33% too small, but are too few for a test. No shift at a vacancy or a hydride was checked.", "series": "XPS shifts: oxygen vacancies in amorphous In–Ga–Zn oxide (In:Ga:Zn = 3:1:2)", "cell": {"name": "cell 5, site 86", "atoms_with_no_defect": "In36 Ga12 Zn24 O96", "side_Å": 13.01, "film's_density_g/cm³": 6.19}, "charge": "0", "metals_about_the_vacant_site_in_the_perfect_film": "In4", "atoms_within_4_Å_of_the_defect_or_described_below,_by_their_numbers_in_this_cell,_xyz_in_Å": "the vacant site: 0.00 0.00 0.00; In 10: 0.61 -0.24 -1.59; In 32: 0.01 -1.33 1.68; In 2: -1.84 1.27 0.24; In 21: 1.90 1.28 0.62; O 122: -1.32 0.27 1.99; O 151: 0.07 2.46 1.06; O 119: 1.68 -0.07 2.25; O 94: 1.89 1.71 -1.45; O 105: -0.99 -2.80 0.60; O 166: 0.02 -2.16 -2.32; O 110: -1.96 1.74 -1.82; O 97: 1.68 -2.80 0.01; Ga 38: 0.01 -3.28 -0.89; O 138: 0.20 0.29 -3.55; O 107: 2.64 -0.99 -2.30; In 29: -0.36 1.76 3.21; O 83: 3.78 -0.04 0.01; O 153: -3.90 0.39 0.36", "about_this_form": ["In r²SCAN this form's highest filled level lies 0.3 to 0.7 eV under the conduction edge. ", "The film doesn't go back once this defect is undone, so its changes include a lasting rearrangement."], "atoms": [{"line": "O 1s of atom 122", "is": "the most changed O within 4 Å", "neighbours_(and_how_many_O_each_metal_has)": "In at 2.08 Å (5 O), In at 2.11 Å (4 O), In at 2.15 Å (5 O)", "from_the_defect_Å": 2.4, "in_the_perfect_film": "Ga at 1.93 Å (4 O), In at 2.23 Å (5 O), In at 2.24 Å (6 O), In at 2.31 Å (5 O)", "moved_from_there_Å": 0.45, "initial-state_shift_in_r²SCAN_eV": -0.12, "of_which_the_change_from_the_perfect_film_eV": -0.73, "shift_with_the_hole_eV": {"r²SCAN": -0.52, "LAK": -0.56, "HSE06": -0.52}}, {"line": "In 3d of atom 10", "is": "a metal with a share of the trapped electrons", "neighbours": "O at 2.07, 2.13, 2.27 and 2.34 Å; nearest metal In at 2.97 Å", "from_the_defect_Å": 1.72, "in_the_perfect_film": "O at 2.02, 2.08, 2.08, 2.14 and 2.21 Å; nearest metal Zn at 2.97 Å", "moved_from_there_Å": 0.38, "s_electrons_gained_in_r²SCAN": 0.13, "initial-state_shift_in_r²SCAN_eV": 0.03, "of_which_the_change_from_the_perfect_film_eV": 0.23, "shift_with_the_hole_eV": {"r²SCAN": -0.66, "LAK": -0.67, "HSE06": -0.75}}], "other_atoms_within_4_Å": {"columns": "the atom (and its neighbours), its distance from the defect in Å, its initial-state shift in r²SCAN, and the change in that from the perfect film, in eV", "rows": ["In 32 (4 O, was 5 O) 2.14 0.30 -0.11", "In 2 (5 O, was 6 O) 2.25 0.30 -0.03", "In 21 (5 O, was 6 O) 2.37 0.30 0.09", "O 151 (In4) 2.68 0.38 -0.20", "O 119 (In2Ga) 2.81 0.44 -0.01", "O 94 (In2Zn2) 2.93 0.02 -0.31", "O 105 (In2Ga) 3.03 0.09 0.01", "O 166 (In2Ga) 3.17 -0.54 -0.19", "O 110 (In2Zn) 3.20 0.17 0.06", "O 97 (InGaZn) 3.26 -0.03 0.12", "Ga 38 (4 O) 3.40 -0.07 0.00", "O 138 (In2Ga) 3.56 -0.49 -0.11", "O 107 (In2Zn2) 3.64 0.06 -0.15", "In 29 (5 O) 3.68 -0.02 -0.27", "O 83 (In3Zn) 3.78 -0.10 -0.12", "O 153 (In2GaZn) 3.94 0.00 -0.07"]}, "initial-state_shifts_in_r²SCAN_of_the_cell's_95_O": {"mean_change_from_the_perfect_film_of_the_12_within_4_Å_eV": -0.14, "greatest_eV": {"here": 0.82, "at_the_same_sites_in_the_perfect_film": 0.76}, "number_over_+0.8_eV": {"here": 1, "at_the_same_sites_in_the_perfect_film": 0}}, "mean_seconds_for_one_hole_on_16_vCPUs,_with_the_last_two_starting_from_r²SCAN's_orbitals": {"the start in PBEsol": 225, "r²SCAN": 376, "LAK": 480, "HSE06": 2566}, "run_times": ["r²SCAN ground state, with core levels and field gradients, in VASP, 2 runs (167 to 168 atoms): 627 to 764 s each on 16 vCPUs (AMD EPYC, Intel Xeon).", "single points with a core hole in r²SCAN, then LAK, then HSE06, in VASP, 2 runs (167 atoms): 3,315 to 3,982 s each on 16 vCPUs (Intel Xeon).", "LAK ground state, with core levels and field gradients, in VASP (167 atoms): 737 s on 16 vCPUs (Intel Xeon).", "HSE06 ground state, with core levels and field gradients, in VASP (167 atoms): 4,020 s on 16 vCPUs (AMD EPYC)."]}